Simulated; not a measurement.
{"formula": "Hf2PbC", "space_group": "P6_3/mmc", "property": "orbital make-up of the electronic states", "method": {"name": "r²SCAN, with Löwdin's projections of the states", "program": "our DFT code", "known_error": "In our tests on 61 crystals, our DFT code and VASP agreed within 0.05 eV on a centre and 1 point on a share nine times in ten, but another choice of orbitals often changes a share by 10 to 60% of itself, and typically moves a centre by 0.1 eV, or by 0.3 for an early metal's d and 0.7 for a metal's p."}, "notes": ["Our DFT code projects the states on free atoms' orbitals, made orthogonal by Löwdin's method, and our own script averages over energy, so counts and shares are approximate.", "A shell's centre is the mean energy of the middle 80% of its filled states, over all its element's atoms, and its marks are the means around their 10% and 90% points. Its count includes its share of the bonds, so a formally empty shell has one too.", "Energies are from the Fermi level, and states are counted down to −17 eV. A shell may have gaps between its marks, so its centre is a mean and needn't be a level. Weight in a distant band can pull a mark far out, and the centre too.", "Densities of states are of both spins, and are converged to about 5%, except beside narrow peaks and in dips. Those at the Fermi level are averaged over about 0.1 eV, so beside a steep edge they take in its tail.", "The rest of the states lies in shells that aren't named, such as most elements' outer s, or in no orbital, as between the atoms. Most metals' empty p shells aren't projected on, so their neighbours' counts and shares take in part of that weight.", "These states are calculated without spin–orbit coupling, which would split Hf 5d and Pb 6p."], "values": {"filled_shells": {"Hf 5d": {"electrons_per_atom": 3.0, "centre_eV": null, "lower_mark_eV": null, "upper_mark_eV": -0.7}, "Pb 6s": {"electrons_per_atom": 1.5, "centre_eV": -9.27, "lower_mark_eV": -11.4, "upper_mark_eV": -5.0}, "Pb 6p": {"electrons_per_atom": 2.7, "centre_eV": -3.25, "lower_mark_eV": null, "upper_mark_eV": -1.4}, "C 2p": {"electrons_per_atom": 3.3, "centre_eV": -4.1, "lower_mark_eV": -5.7, "upper_mark_eV": -2.9}}, "states_at_the_fermi_level_per_eV_per_atom": 0.36, "mean_states_per_eV_per_atom_in_ranges_from_the_fermi_level": {"−1.5 to 0 eV": 0.28, "−0.3 to 0 eV": 0.33, "0 to 0.3 eV": 0.39, "0 to 1.5 eV": 0.46}, "shares_at_the_fermi_level_percent": {"Hf 5d": 68, "Pb 6p": 20, "C 2p": 4, "Pb 6s": 3, "the rest": 5}, "states_at_the_fermi_level_per_eV_per_atom_of_its_element": {"Hf 5d": 0.49, "Pb 6s": 0.046, "Pb 6p": 0.29, "C 2p": 0.061}}, "structure": {"cell": {"a": 3.368, "c": 14.623}, "sites": [["Hf", "4f", "1/3", "2/3", 0.5816], ["Pb", "2c", "1/3", "2/3", 0.25], ["C", "2a", 0, 0, 0]], "relaxed_in": "r²SCAN", "starting_structure": "a calculated one from the Materials Project"}, "ground_state": {"method": "r²SCAN", "program": "our DFT code", "energy_above_hull_meV_per_atom": 0, "magnetic_order": "none"}, "notes_on_the_results": {"notes": ["Part of Hf 5d lies far down, among the s bands, which pull its lower mark down to −8.9 eV, and can pull its centre too, which comes out at −3.30 eV, so neither is given as a value.", "Part of Pb 6p lies far down, among the s bands, which pull its lower mark down to −7.8 eV, so that isn't given as a value.", "Within 1.5 eV of the Fermi level the density of states, per eV and atom and averaged over about 0.1 eV, is highest (0.60) at +0.85 eV. Within 1.5 eV of the Fermi level it is lowest (0.22) at −0.85 eV."]}, "run_times": {"this_property": ["Our DFT code, r²SCAN single point with density of states (8 atoms, 432 k-points, 2,420-point k-mesh for the density of states): 40 s on 4 vCPUs (AMD EPYC)."]}}